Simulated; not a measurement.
{"formula": "Ba8P3NBr4", "space_group": "R-3m", "property": "effective masses", "method": {"name": "r²SCAN+rVV10 without spin–orbit coupling or phonons, as the bare bands' conductivity masses, averaged over each edge's carriers at 300 K", "program": "The DFT code and BoltzTraP2 26.3.1", "known_error": "We have no test on bands as narrow as its holes', whose masses depend strongly on the functional, and whose real carriers often hop as small polarons, while in our tests the electrons' masses of 12 semiconductors were 8% off HSE06's."}, "notes": ["A carrier's mass is the harmonic mean over directions.", "The distance to the next band is the least at one k-point, among the states within 0.1 eV of the edge.", "Spin–orbit coupling splits a degenerate valence top, and can make the holes' density-of-states mass lighter.", "The calculated cell is nearly 4 copies of a smaller one. That folds the bands, so the next band can be the same one, brought from another wavevector.", "The remaining notes are on the crystal's structure and ground state.", "The gap in r²SCAN+rVV10 is typically 20 to 30% too narrow, by our tests."], "values": {"electron_mass_mₑ": 0.55, "electron_density_of_states_mass_mₑ": 0.91, "effective_density_of_conduction_states_at_300_K_per_cm3": 2.2e+19, "distance_to_the_next_conduction_band_eV": 0.01, "hole_mass_mₑ": 7.0, "hole_masses_by_direction_mₑ": {"in the ab plane": 5.3, "along c": 18}, "hole_density_of_states_mass_mₑ": 8.3, "effective_density_of_valence_states_at_300_K_per_cm3": 6e+20, "distance_to_the_next_valence_band_eV": 0.0}, "structure": {"cell": {"a": 9.076, "c": 23.511}, "sites": [["Ba", "6c", 0, 0, 0.2388], ["Ba", "18h", 0.1553, 0.8447, 0.5677], ["P", "9d", 0.5, 0, 0.5], ["N", "3b", 0, 0, 0.5], ["Br", "3a", 0, 0, 0], ["Br", "9e", 0.5, 0, 0]], "relaxed_in": "r²SCAN+rVV10", "starting_structure": "a calculated one from the Alexandria database"}, "ground_state": {"method": "r²SCAN+rVV10", "program": "dft", "energy_above_hull_meV_per_atom": 36, "magnetic_order": "none"}, "notes_on_the_results": {"notes": ["Two bands meet at the valence top, to within 5 meV."]}, "run_times": {"this_property": ["r²SCAN+rVV10 single point with band energies, 6 runs (16 atoms, 16 k-points): from 9 s (bands at 17 k-points) to 64 s (bands at 320 k-points) on 16 vCPUs, summing to 2.7 min.", "BoltzTraP2, band interpolation and Boltzmann transport (16 atoms, 11 bands, 329 irreducible k-points): 7 s on 4 vCPUs (AMD EPYC).", "Together these used 44 vCPU-minutes."]}}